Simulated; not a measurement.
{"formula": "Ge3(PO4)F3", "space_group": "P1", "property": "refractive index and optical absorption", "method": {"name": "r²SCAN by independent particles, moved to HSE06's gap, without excitons, local fields, phonons or spin–orbit coupling", "program": "dft", "known_error": "In our tests on 54 crystals with direct gaps over 1.2 eV, it missed the refractive index measured below the gap by 3% on average, while Abbe numbers were about a quarter too high, and absorption near the edge was often only half the measured."}, "notes": ["Coordinates of k are in the reciprocal axes of the conventional cell.", "The remaining notes are on the crystal's structure and ground state.", "The gap in r²SCAN is typically 20 to 30% too narrow, by our tests."], "values": {"refractive_index_at_long_wavelengths": 1.71, "electronic_permittivity": 2.93, "refractive_index_at_589_nm": 1.75, "refractive_index_at_589_nm_by_polarisation": {"at 43° from a": 1.73, "at 54° from b": 1.74, "at 39° from b": 1.77}, "birefringence_at_long_wavelengths": 0.032, "birefringence_at_589_nm": 0.038, "abbe_number": 31, "onset_of_direct_absorption_at_1_per_μm_eV": 5.58, "onset_above_band_gap_eV": 0.26, "onset_of_direct_absorption_at_10_per_μm_eV": 5.63, "direct_absorption_at_589_nm_per_μm": 0, "efficiency_of_an_ideal_solar_cell_0.5_μm_thick_by_direct_absorption_percent": 0.0}, "structure": {"cell": {"a": 4.627, "b": 6.723, "c": 6.974, "alpha": 113.32, "beta": 104.54, "gamma": 102.8}, "sites": [["Ge", "1a", 0, 0, 0], ["Ge", "1a", 0.0282, 0.4004, 0.6579], ["Ge", "1a", 0.7546, 0.6844, 0.3038], ["P", "1a", 0.4542, -0.0046, 0.6108], ["O", "1a", 0.0994, 0.963, 0.5735], ["O", "1a", 0.452, 0.7864, 0.4091], ["O", "1a", 0.6095, 0.9958, 0.8335], ["O", "1a", 0.6145, 0.2248, 0.6187], ["F", "1a", 0.2047, 0.4423, 0.9386], ["F", "1a", 0.7595, 0.8798, 0.1527], ["F", "1a", 0.8923, 0.6815, 0.7875]], "relaxed_in": "r²SCAN", "starting_structure": "a calculated one from the Alexandria database"}, "ground_state": {"method": "r²SCAN", "program": "dft", "energy_above_hull_meV_per_atom": 16, "magnetic_order": "none"}, "notes_on_the_results": {"notes": ["Every transition is moved up by 0.75 eV, which makes the least direct gap 5.58 eV, as in HSE06. The band gap in HSE06 is 5.32 eV, and without phonons nothing is absorbed between the two.", "The transition across r²SCAN's least direct gap, at a point near k = (0.5, −0.32, 0.31), is allowed: its Kane energy 2|p|²/m is 1.1 eV, as a mean over polarisations.", "The polarisations' onsets lie close together: their spread, from where one reaches 1 per μm to where all do, is 0.04 eV.", "Up to 13 eV, the mean ε₂, smoothed, has peaks of 3.4 at 6.3 eV, 3.8 at 7.5 eV and 2.8 at 8.6 eV.", "The onsets share the error of HSE06's gap. In our tests on crystals other than halides to which it gave 4 to 6 eV, HSE06 missed 14 measured band gaps by 0.4 eV on average, nearly always too narrow, and 28 edges of absorption by as much, either way."]}, "run_times": {"this_property": ["HSE06 single point with band energies (11 atoms, 36 k-points, bands at 7 k-points): 44 s on 16 vCPUs (AMD EPYC).", "r²SCAN single point with independent-particle optics, 2 runs (11 atoms, 96 k-points): 21 s (1 k-point for the optics, 23 empty bands) and 15 min (38 empty bands) on 4 vCPUs (AMD EPYC).", "Together these used 74 vCPU-minutes."]}}